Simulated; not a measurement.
{"formula": "Ba2RhIr3Sb4", "space_group": "P-4m2", "property": "band gap", "method": {"name": "HSE06, without phonons or spin–orbit coupling", "program": "dft", "known_error": "In our tests HSE06 closed several narrow gaps, of up to 0.3 eV, and an optical one of 0.75 eV. A zero can also be false where the real crystal has a lower symmetry."}, "notes": ["The run keeps the crystal's symmetry, so it could miss a gap that needs orbitals or charges to order.", "An atomic sphere holds only a third to three quarters of a 4d or 5d ion's spin.", "The remaining notes are on the crystal's structure and ground state.", "The magnetic orders were compared without spin–orbit coupling, which is strong on Rh, and can change which is lowest."], "caution": "Some of these results are doubtful; see the notes after them.", "values": {"band_gap_eV": 0.0, "sizes_of_the_largest_moments_within_atomic_spheres_μB": {"Rh": 0.53, "Ir": 0.37}}, "structure": {"cell": {"a": 4.679, "c": 10.577}, "sites": [["Ba", "2g", 0, 0.5, 0.2505], ["Rh", "1a", 0, 0, 0], ["Ir", "1b", 0.5, 0.5, 0], ["Ir", "2g", 0, 0.5, 0.6192], ["Sb", "1c", 0.5, 0.5, 0.5], ["Sb", "1d", 0, 0, 0.5], ["Sb", "2g", 0, 0.5, 0.8738]], "relaxed_in": "r²SCAN", "starting_structure": "a calculated one from the Alexandria database"}, "ground_state": {"method": "r²SCAN", "program": "dft", "energy_above_hull_meV_per_atom": 32, "band_gap_eV": 0.0, "band_gap_with_spin_orbit_eV": 0.0, "magnetic_order": "ferromagnetic", "kind_of_order_is_decided_in_this_method": false}, "notes_on_the_results": {"notes": ["Neither spin has a gap at the Fermi level in HSE06.", "HSE06's run for the gap ends with other moments than the ground state's: the net moment per formula unit goes from 0.70 to 1.09 μB.", "The remaining notes are on the crystal's structure and ground state.", "The magnetic order is undecided, since the lowest states are too close to rank with confidence. DFT often gives a metal weak moments that the real one lacks, so this one's may not be real."]}, "run_times": {"this_property": ["HSE06 single point with band energies (10 atoms, 64 k-points, bands at 6 k-points, spin-polarised): 81 s on 16 vCPUs (AMD EPYC).", "HSE06 single point (10 atoms, 64 k-points, spin-polarised): 58 s on 16 vCPUs (AMD EPYC).", "Together these used 37 vCPU-minutes."]}}